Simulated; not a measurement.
{"formula": "Nb2Co2InSb", "space_group": "I-42d", "property": "orbital make-up of the electronic states", "method": {"name": "r²SCAN, with Löwdin's projections of the states", "program": "our DFT code", "known_error": "In our tests on 61 crystals, our DFT code and VASP agreed within 0.05 eV on a centre and 1 point on a share nine times in ten, but another choice of orbitals often changes a share by 10 to 60% of itself, and typically moves a centre by 0.1 eV, or by 0.3 for an early metal's d and 0.7 for a metal's p."}, "notes": ["Our DFT code projects the states on free atoms' orbitals, made orthogonal by Löwdin's method, and our own script averages over energy, so counts and shares are approximate.", "A shell's centre is the mean energy of the middle 80% of its filled states, over all its element's atoms, and its marks are the means around their 10% and 90% points. Its count includes its share of the bonds, so a formally empty shell has one too.", "Energies are from the valence-band top, and states are counted down to −12 eV, or −17 for Nb 4d, In 5s, In 5p, Sb 5s and Sb 5p. A shell may have gaps between its marks, so its centre is a mean and needn't be a level. Weight in a distant band can pull a mark far out, and the centre too.", "The shares of the highest filled and the lowest empty state are means over any states that are degenerate with them. Those within 0.3 eV can differ, since a flatter band nearby can outweigh that state.", "The rest of the states lies in shells that aren't named, such as most elements' outer s, or in no orbital, as between the atoms. Most metals' empty p shells aren't projected on, so their neighbours' counts and shares take in part of that weight.", "These states are calculated without spin–orbit coupling, which would split In 5p and Sb 5p.", "The remaining notes are on the crystal's structure and ground state.", "In an intermetallic compound, boride, carbide or silicide of a transition metal, the gap in r²SCAN can be too wide as well as too narrow."], "values": {"filled_shells": {"Nb 4d": {"electrons_per_atom": 4.3, "centre_eV": -2.14, "lower_mark_eV": -5.1, "upper_mark_eV": -0.6}, "Co 3d": {"electrons_per_atom": 7.9, "centre_eV": -1.7, "lower_mark_eV": -3.1, "upper_mark_eV": -0.8}, "In 5s": {"electrons_per_atom": 1.1, "centre_eV": -6.11, "lower_mark_eV": -7.2, "upper_mark_eV": -3.2}, "In 5p": {"electrons_per_atom": 2.4, "centre_eV": -2.19, "lower_mark_eV": -5.0, "upper_mark_eV": -0.5}, "Sb 5s": {"electrons_per_atom": 1.4, "centre_eV": -10.42, "lower_mark_eV": -11.0, "upper_mark_eV": -7.1}, "Sb 5p": {"electrons_per_atom": 3.5, "centre_eV": -3.89, "lower_mark_eV": -5.4, "upper_mark_eV": -1.1}}, "shares_within_0.3_eV_of_the_valence_band_top_percent": {"In 5p": 41, "Co 3d": 27, "Nb 4d": 21, "Sb 5p": 6, "the rest": 5}, "shares_within_0.3_eV_of_the_conduction_band_bottom_percent": {"Co 3d": 46, "Nb 4d": 42, "In 5p": 6, "Sb 5p": 5, "the rest": 1}, "shares_of_the_highest_filled_state_percent": {"In 5p": 50, "Co 3d": 29, "Sb 5p": 9, "Nb 4d": 8, "the rest": 5}, "shares_of_the_lowest_empty_state_percent": {"Co 3d": 55, "Nb 4d": 33, "In 5p": 7, "Sb 5p": 5, "the rest": 1}}, "structure": {"cell": {"a": 5.924, "c": 11.856}, "sites": [["Nb", "8c", 0, 0, 0.2473], ["Co", "8d", 0.2622, 0.25, 0.125], ["In", "4a", 0, 0, 0], ["Sb", "4b", 0, 0, 0.5]], "relaxed_in": "r²SCAN", "starting_structure": "a calculated one from the Open Quantum Materials Database"}, "ground_state": {"method": "r²SCAN", "program": "our DFT code", "energy_above_hull_meV_per_atom": 0, "magnetic_order": "none"}, "run_times": {"this_property": ["Our DFT code, r²SCAN single point with density of states (12 atoms, 6×6×6 k-mesh, 11×11×11 k-mesh for the density of states): 38 s on 16 vCPUs (AMD EPYC)."]}}